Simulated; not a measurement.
{"formula": "Co2RhSi2", "space_group": "P4/mbm", "property": "orbital make-up of the electronic states", "method": {"name": "r²SCAN, with Löwdin's projections of the states", "program": "our DFT code", "known_error": "In our tests on 61 crystals, our DFT code and VASP agreed within 0.05 eV on a centre and 1 point on a share nine times in ten, but another choice of orbitals often changes a share by 10 to 60% of itself, and typically moves a centre by 0.1 eV, or by 0.3 for an early metal's d and 0.7 for a metal's p."}, "notes": ["Our DFT code projects the states on free atoms' orbitals, made orthogonal by Löwdin's method, and our own script averages over energy, so counts and shares are approximate.", "A shell's centre is the mean energy of the middle 80% of its filled states, over all its element's atoms, and its marks are the means around their 10% and 90% points. Its count includes its share of the bonds, so a formally empty shell has one too.", "Energies are from the Fermi level, and states are counted down to −12 eV, or −17 for Si 3p. A shell may have gaps between its marks, so its centre is a mean and needn't be a level. Weight in a distant band can pull a mark far out, and the centre too.", "Densities of states are of both spins, and are converged to about 5%, except beside narrow peaks and in dips. Those at the Fermi level are averaged over about 0.1 eV, so beside a steep edge they take in its tail.", "The rest of the states lies in shells that aren't named, such as most elements' outer s, or in no orbital, as between the atoms. Most metals' empty p shells aren't projected on, so their neighbours' counts and shares take in part of that weight.", "The remaining notes are on the crystal's structure and ground state.", "r²SCAN puts the magnetic metals Cr, Fe and Co too low in energy beside many of their compounds, so one that has been made can seem unstable, most of all where that element is among its competing phases.", "r²SCAN can give a metal moments that are too large, or that the real one lacks, and can choose the wrong order."], "structure": {"cell": {"a": 6.536, "c": 2.656}, "sites": [["Co", "4g", 0.1442, 0.6442, 0], ["Rh", "2b", 0, 0, 0.5], ["Si", "4h", 0.3501, 0.8501, 0.5]], "relaxed_in": "r²SCAN", "starting_structure": "a calculated one from the Alexandria database"}, "values": {"filled_shells": {"Co 3d": {"electrons_per_atom": 8.0, "centre_eV": -2.15, "lower_mark_eV": -4.7, "upper_mark_eV": -0.7}, "Rh 4d": {"electrons_per_atom": 8.4, "centre_eV": -2.86, "lower_mark_eV": -5.4, "upper_mark_eV": -0.6}, "Si 3p": {"electrons_per_atom": 2.9, "centre_eV": -5.1, "lower_mark_eV": -8.9, "upper_mark_eV": -1.9}}, "states_at_the_fermi_level_per_eV_per_atom": 0.64, "mean_states_per_eV_per_atom_in_ranges_from_the_fermi_level": {"−1.5 to 0 eV": 1.23, "−0.3 to 0 eV": 0.73, "0 to 0.3 eV": 0.58, "0 to 1.5 eV": 0.39}, "shares_at_the_fermi_level_percent": {"Co 3d": 50, "Rh 4d": 35, "Si 3p": 9, "the rest": 6}, "states_at_the_fermi_level_per_eV_per_atom_of_its_element": {"Co 3d": 0.8, "Rh 4d": 1.1, "Si 3p": 0.15}}, "ground_state": {"method": "r²SCAN", "program": "our DFT code", "energy_above_hull_meV_per_atom": 129, "magnetic_order": "antiferromagnetic"}, "notes_on_the_results": {"notes": ["Within 1.5 eV of the Fermi level the density of states, per eV and atom and averaged over about 0.1 eV, is highest (1.80) at −1.35 eV. It stays above half of that from −2.53 to −0.58 eV, which reaches beyond those 1.5 eV. Within 1.5 eV of the Fermi level it is lowest (0.16) at the upper end of that range."]}, "run_times": {"this_property": ["Our DFT code, r²SCAN single point with density of states (10 atoms, 468 k-points, 2,500-point k-mesh for the density of states, spin-polarised): 39 s on 16 vCPUs (AMD EPYC)."]}}